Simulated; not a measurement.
{"formula": "Y2Co3NiP4", "space_group": "P-4m2", "property": "plasma frequency and Fermi velocity", "method": {"name": "r²SCAN", "program": "The DFT code and BoltzTraP2 26.3.1", "known_error": "In our tests on 28 metals, its plasma frequencies missed the measured ones by 13% in the median and were mostly too high, most of all in the magnets Fe and FeSn, at 1.7 and 2.6 times the measured."}, "notes": ["BoltzTraP2 interpolated the bands from 507 irreducible k-points. The sums over the Fermi surface are at 300 K, without spin–orbit coupling. The plasma frequency is Drude's, unscreened. All electrons are taken to have one mean free path λ, which isn't calculated. Correlations that make electrons heavier are left out.", "These are the figures of the magnetic order that is given, and can change much with that order.", "The remaining notes are on the crystal's structure and ground state.", "r²SCAN puts the magnetic metals Cr, Fe and Co too low in energy beside many of their compounds, so one that has been made can seem unstable, most of all where that element is among its competing phases.", "r²SCAN can give a metal moments that are too large, or that the real one lacks, and can choose the wrong order."], "structure": {"cell": {"a": 3.913, "c": 9.052}, "sites": [["Y", "2g", 0, 0.5, 0.2559], ["Co", "1a", 0, 0, 0], ["Co", "2g", 0, 0.5, 0.6116], ["Ni", "1b", 0.5, 0.5, 0], ["P", "1c", 0.5, 0.5, 0.5], ["P", "1d", 0, 0, 0.5], ["P", "2g", 0, 0.5, 0.8612]], "relaxed_in": "r²SCAN", "starting_structure": "a calculated one from the Alexandria database"}, "values": {"plasma_frequency_eV": 4.05, "rms_fermi_velocity_1e5_m_per_s": 5.18, "resistivity_times_mean_free_path_1e-16_ohm_m2": 16.0, "lowest_plasma_frequency_eV": 1.96, "highest_plasma_frequency_eV": 4.76, "resistivity_times_mean_free_path_along_best_axis_1e-16_ohm_m2": 11.7, "resistivity_times_mean_free_path_along_worst_axis_1e-16_ohm_m2": 62.8}, "ground_state": {"method": "r²SCAN", "program": "dft", "energy_above_hull_meV_per_atom": 22, "magnetic_order": "antiferromagnetic"}, "notes_on_the_results": {"notes": ["The plasma frequency is 4.76 eV in the ab plane and 1.96 along c, with a root mean square of 4.05. On their own k-mesh, these sums have 0.32 states per eV and atom at the Fermi level.", "The resistivity times λ is 11.7 × 10⁻¹⁶ Ω m² in the ab plane and 62.8 along c, with a harmonic mean of 16.0."]}, "run_times": {"this_property": ["r²SCAN single point with band energies, 8 runs (20 atoms, 324 k-points, spin-polarised): from 38 s (bands at 44 k-points) to 2.6 min (bands at 320 k-points) on 16 vCPUs (AMD EPYC), summing to 13 min.", "BoltzTraP2, band interpolation and Boltzmann transport, 4 runs (20 atoms, 20 bands): from 7 s (44 irreducible k-points) to 11 s (210 irreducible k-points) on 4 vCPUs (Intel Xeon), summing to 37 s.", "Together these used 3.4 vCPU-hours."]}}